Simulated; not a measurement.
{"formula": "Ba2InSbSe5", "space_group": "Cmc2_1", "property": "dielectric response", "method": {"name": "r²SCAN perturbation theory for the field, and r²SCAN+rVV10 finite displacements for the vibrations, at 0 K", "program": "dft", "known_error": "In our tests against measurements, in r²SCAN, electronic permittivities of main-group and closed-shell compounds were typically 4% too high (65 crystals)."}, "notes": ["In our tests on crystals that have gaps under 1.5 eV and no Pb or Bi, the electronic permittivity was up to 40% off.", "The indices and the reflectance, at normal incidence, hold well below the gap and above the vibrations, and the polarisability is by Clausius and Mossotti's relation. A single permittivity is a mean over directions, and the single index and the reflectance follow from the mean electronic permittivity. The principal indices are listed lowest first, and the birefringence is their spread.", "Tensors have x along a and y in the plane of a and b, and a Born tensor is that of the atom at its site's listed position, with a row for each direction of the field. An element's sites are numbered in the structure's order.", "The listed frequencies are harmonic, at Γ and transverse, with each degenerate set given once, and a negative one is imaginary. Stability away from Γ wasn't calculated.", "The values leave out spin–orbit coupling.", "The remaining notes are on the crystal's structure and ground state.", "Without spin–orbit coupling, a narrow gap in r²SCAN+rVV10 of a compound of Sb, Te, Hg or Tl can be too wide as well as too narrow."], "values": {"static_permittivity": null, "electronic_permittivity": 7.64, "ionic_permittivity": null, "refractive_index": 2.76, "principal_refractive_indices": [2.623, 2.669, 2.987], "birefringence": 0.365, "reflectance_below_the_gap": 0.22, "electronic_polarisability_Å3_per_formula_unit": 44.3, "static_permittivity_tensor": null, "electronic_permittivity_tensor": [[8.92, 0, 0], [0, 6.88, 0], [0, 0, 7.12]], "born_charges_e": [{"site": "Ba1", "mean": 2.81, "tensor": [[2.42, 0, 0], [0, 3.0, 0.41], [0, 0.23, 3.01]]}, {"site": "Ba2", "mean": 2.86, "tensor": [[2.66, 0, 0], [0, 2.9, -0.52], [0, 0.1, 3.02]]}, {"site": "In", "mean": 2.75, "tensor": [[3.01, 0, 0], [0, 2.92, 0.32], [0, 0.59, 2.33]]}, {"site": "Sb", "mean": 4.43, "tensor": [[7.21, 0, 0], [0, 3.36, -0.24], [0, -0.06, 2.72]]}, {"site": "Se1", "mean": -2.28, "tensor": [[-2.68, 0, 0], [0, -2.52, -0.13], [0, -0.14, -1.63]]}, {"site": "Se2", "mean": -2.98, "tensor": [[-4.96, 0, 0], [0, -1.44, 0.08], [0, 0.23, -2.54]]}, {"site": "Se3", "mean": -3.03, "tensor": [[-3.92, 0, 0], [0, -2.44, -0.25], [0, -0.43, -2.72]]}, {"site": "Se4", "mean": -2.23, "tensor": [[-1.73, 0, 0], [0, -2.96, -0.07], [0, -0.1, -1.99]]}, {"site": "Se5", "mean": -2.35, "tensor": [[-2.02, 0, 0], [0, -2.82, 0.12], [0, 0.39, -2.2]]}], "infrared_active_frequencies_cm-1": [-34, 34, 42, 46, 55, 57, 57, 64, 66, 67, 72, 73, 75, 78, 83, 87, 95, 97, 107, 107, 108, 117, 119, 122, 124, 132, 134, 136, 140, 146, 154, 156, 160, 168, 170, 187, 192, 194, 200, 200, 222, 236], "permittivity_that_each_adds": null, "other_optical_frequencies_cm-1": [-21, 50, 55, 64, 74, 115, 118, 133, 194], "highest_polar_longitudinal_frequency_cm-1": 236}, "structure": {"cell": {"a": 4.304, "b": 19.022, "c": 13.157}, "sites": [["Ba", "4a", 0, 0.1134, 0], ["Ba", "4a", 0, 0.1297, 0.3788], ["In", "4a", 0, 0.4393, 0.2418], ["Sb", "4a", 0, 0.218, 0.6658], ["Se", "4a", 0, 0.0439, 0.6306], ["Se", "4a", 0, 0.2836, 0.0252], ["Se", "4a", 0, 0.3104, 0.3213], ["Se", "4a", 0, 0.3545, 0.687], ["Se", "4a", 0, 0.4963, 0.9121]], "relaxed_in": "r²SCAN+rVV10", "starting_structure": "a measured one from the Crystallography Open Database"}, "ground_state": {"method": "r²SCAN+rVV10", "program": "dft", "energy_above_hull_meV_per_atom": 0, "magnetic_order": "none"}, "notes_on_the_results": {"notes": ["The static permittivity is too unsure to count as a result. A vibration at Γ is imaginary, at 34i cm⁻¹, so in r²SCAN+rVV10 the crystal would distort, unless zero-point motion or heat holds it. The ions' response holds only at a minimum. Moving the atoms along the vibration at 34i cm⁻¹ would lower the space group to Cc. From the electrons and the real vibrations alone, the static permittivity would be 15.7 along a, 15.3 along b and 16.2 along c, with a mean of 15.7. That leaves out a polar vibration that came out imaginary or at zero, so a real crystal's value may be far higher for a field along that vibration's dipole.", "The lowest optical vibration's kinetic energy is 66% Sb and 33% Se, and the highest one's 52% Se and 46% In.", "By site, the lowest vibration's kinetic energy is 66% Sb and 23% Se3."]}, "run_times": {"this_property": ["r²SCAN+rVV10 finite-difference Γ-point phonons with their ground state (18 atoms, 40 k-points): 5.5 min on 16 vCPUs (AMD EPYC).", "r²SCAN DFPT permittivity and Born charges with their ground state (18 atoms, 40 k-points, further k-points of its own for the field's response): 2.2 min on 16 vCPUs (AMD EPYC).", "Together these used 2.0 vCPU-hours."]}}